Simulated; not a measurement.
{"formula": "TbPtSb", "space_group": "F-43m", "property": "large polarons", "method": {"name": "r²SCAN, by Fröhlich's model and Feynman's solution of it, from the band masses, the Born charges and the vibrations at Γ", "program": "our DFT code", "known_error": "In our tests on six simple semiconductors and halides, the electrons' coupling lay within 20% of the value that follows from measurements in five (listed by Devreese, arXiv:cond-mat/0004497) and was half of it in CuCl (whose measured phonon we took from memory), and holes, edges of d or f bands and compounds of Pb, Bi or Po weren't tested; none of those tests used our PAW files with 4f in the core."}, "notes": ["Spin–orbit coupling is left out. Where an edge is made of the levels of Pt or Sb, other than s levels, it can change that carrier's mass severalfold, and the other values change with the mass.", "With 4f held in the core, the band edges are those of the other electrons, and the real crystal may have a 4f level between them.", "Masses are in electron masses, at the polar phonons' energy from each band edge, and α is the Fröhlich coupling. The model leaves out short-range forces, which can trap a carrier whatever its α.", "The remaining notes are on the crystal's structure and ground state.", "Tb is calculated as trivalent, with its 4f electrons held in the core, so their moment and levels are left out. Its PAW file is pslibrary's, regenerated with an added f projector that was set by agreement with VASP.", "The ground state's band edges weren't searched for again with spin–orbit coupling, so its gap with that may be too wide. The ground state's two gaps alone don't show whether spin–orbit coupling has inverted the bands.", "With spin–orbit coupling a gap in r²SCAN is usually too narrow, unless the bands are inverted, so it needn't be nearer the real one than the gap without.", "The ground state's values with spin–orbit coupling are our DFT code's without it, plus the changes that VASP finds in r²SCAN, since our DFT code can't add it with our PAW files that hold 4f electrons in the core."], "caution": "Some of these results are doubtful; see the notes after them.", "structure": {"cell": {"a": 6.59}, "sites": [["Tb", "4a", 0, 0, 0], ["Pt", "4c", 0.25, 0.25, 0.25], ["Sb", "4b", 0.5, 0.5, 0.5]], "relaxed_in": "r²SCAN", "starting_structure": "a calculated one from the Materials Project"}, "values": {"electron_frohlich_coupling": 0.027, "electron_polaron_binding_meV": 0.45, "electron_polaron_mass_m_e": 0.053, "hole_frohlich_coupling": 0.057, "hole_polaron_binding_meV": 0.97, "hole_polaron_mass_m_e": 0.25, "mean_longitudinal_polar_phonon_meV": 17}, "ground_state": {"method": "r²SCAN", "program": "our DFT code", "energy_above_hull_meV_per_atom": 0, "magnetic_order_without_4f_moments": "none"}, "repeats": [{"of": "large polarons", "report": ["Large polarons: not repeated. In r²SCAN the least direct gap is only 0.47 eV, and under 1 eV VASP's response needs more k-points than we give it time for."]}], "notes_on_the_results": {"notes": ["ε∞ is 17.86 and ε₀ is 19.3, and 1/ε∞ − 1/ε₀, as a mean over directions, is 0.00409. The longitudinal polar modes that screen most lie between 16 and 19 meV.", "Electrons, at Γ: the conductivity mass is 0.053, and α uses ⟨√m⟩² = 0.053. Summed over the polar modes, α is 0.03, and with a mean phonon of 17 meV the length √(ħ/2mω) is 64.9 Å. The polaron is bound by 0.45 meV, and its mass is 0.053.", "Holes, at Γ: the conductivity mass is 0.25, and α uses ⟨√m⟩² = 0.24, over 3 bands. Summed over the polar modes, α is 0.06, and with a mean phonon of 17 meV the length √(ħ/2mω) is 30.4 Å. The polaron is bound by 0.97 meV, and its mass is 0.25. With the band's anisotropy, the coupling is taken to add to the polaron's mass as α = 0.06 would in a round band. By direction and band, the masses run from about 0.038 to 1.2 or more, so one mass stands for them only roughly.", "With so narrow a calculated gap, ε∞ and a light band's mass can be far off, and the polarons' values with them.", "Spin–orbit coupling more than halves the gap in r²SCAN, so these values, which leave it out, may be far off.", "The remaining notes are on the crystal's structure and ground state.", "Without spin–orbit coupling, a narrow gap in r²SCAN of a compound of Sb, Te, Hg or Tl can be too wide as well as too narrow."]}, "run_times": {"this_property": ["Our DFT code, r²SCAN DFPT Γ-point phonons, permittivity and Born charges with their ground state (3 atoms, 8×8×8 k-mesh, 10×10×10 non-uniform k-mesh for the field's response in a reduced basis): 2.0 min on 4 vCPUs (AMD EPYC).", "Our DFT code, r²SCAN single point with band energies (3 atoms, 7×7×7 k-mesh, bands at 49 k-points): 4 s on 4 vCPUs (AMD EPYC).", "Together these used 8.5 vCPU-minutes."]}}